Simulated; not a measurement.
{"formula": "Ba2MgZn5", "space_group": "P1", "property": "electric field gradients and quadrupole couplings", "method": {"name": "r²SCAN", "program": "dft", "known_error": "In our tests on 74 crystals, 83 quadrupole couplings of various elements lay typically 10% from the measured ones, and within 25% four times in five, though small ones can be far off."}, "notes": ["The gradients are for atoms at rest. Vzz is the tensor's principal value of largest size. A coupling is the size of eQVzz/h, for the isotope's tabulated quadrupole moment Q (Stone, IAEA, INDC(NDS)-0833, 2021). A site's number counts its element's sites in the structure's order."], "caution": "Some of these results are doubtful; see the notes after them.", "values": {"sites": {"Ba1": {"Vzz_1e21_V_per_m2": -7.74, "asymmetry": 0.44, "isotope": "137Ba", "quadrupole_coupling_size_MHz": 44.2, "highest_NQR_line_MHz": 22.8}, "Ba2": {"Vzz_1e21_V_per_m2": -8.96, "asymmetry": 0.34, "isotope": "137Ba", "quadrupole_coupling_size_MHz": 51.1, "highest_NQR_line_MHz": 26.0}, "Mg": {"Vzz_1e21_V_per_m2": 0.97, "asymmetry": 0.34, "isotope": "25Mg", "quadrupole_coupling_size_MHz": 4.65, "highest_NQR_line_MHz": 1.36}, "Zn1": {"Vzz_1e21_V_per_m2": 4.96, "asymmetry": 0.03, "Vzz_axis": "at 81° to its shortest bond (to Zn)", "isotope": "67Zn", "quadrupole_coupling_size_MHz": 14.6, "highest_NQR_line_MHz": 4.39}, "Zn2": {"Vzz_1e21_V_per_m2": 6.47, "asymmetry": 0.69, "Vzz_axis": "at 72° to its shortest bond (to Zn)", "isotope": "67Zn", "quadrupole_coupling_size_MHz": 19.1, "highest_NQR_line_MHz": 5.31}, "Zn3": {"Vzz_1e21_V_per_m2": -5.71, "asymmetry": 0.98, "isotope": "67Zn", "quadrupole_coupling_size_MHz": 16.8, "highest_NQR_line_MHz": 4.47}, "Zn4": {"Vzz_1e21_V_per_m2": -2.23, "asymmetry": 0.77, "Vzz_axis": "at 55° to its shortest bond (to Zn)", "isotope": "67Zn", "quadrupole_coupling_size_MHz": 6.59, "highest_NQR_line_MHz": 1.81}, "Zn5": {"Vzz_1e21_V_per_m2": 4.54, "asymmetry": 0.62, "Vzz_axis": "at 68° to its shortest bond (to Zn)", "isotope": "67Zn", "quadrupole_coupling_size_MHz": 13.4, "highest_NQR_line_MHz": 3.77}}}, "structure": {"cell": {"a": 5.846, "b": 6.516, "c": 6.6, "alpha": 102.62, "beta": 108.81, "gamma": 113.27}, "sites": [["Ba", "1a", 0, 0, 0], ["Ba", "1a", 0.2017, 0.5298, 0.7452], ["Mg", "1a", 0.4506, 0.1243, 0.6425], ["Zn", "1a", 0.3246, 0.6867, 0.31], ["Zn", "1a", 0.5798, 0.462, 0.4359], ["Zn", "1a", 0.6257, 0.0838, 0.2781], ["Zn", "1a", 0.787, 0.4376, 0.13], ["Zn", "1a", 0.8587, 0.852, 0.4169]], "relaxed_in": "r²SCAN", "starting_structure": "a calculated one from the Alexandria database"}, "ground_state": {"method": "r²SCAN", "program": "dft", "energy_above_hull_meV_per_atom": 54, "magnetic_order": "none"}, "notes_on_the_results": {"notes": ["At Ba1, Ba2 and Mg, a coarser mesh of k-points may change the gradient by up to a quarter, or by 0.04 × 10²¹ V/m² where it is small.", "Where the asymmetry is near 1, Vzz's sign and axis say little."]}, "run_times": {"this_property": ["r²SCAN single point with electric field gradients, 2 runs (8 atoms): 55 s (990 k-points) and 89 s (2,016 k-points) on 16 vCPUs (AMD EPYC)."]}}